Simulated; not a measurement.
{"material": "amorphous In₅₃Sn₂₇Zn₂₀ oxide", "family": "amorphous oxide semiconductors", "design": {"base": "In", "second": "Zn", "second_percent": 20, "third": "Sn", "third_percent": 27, "fourth": null, "fourth_percent": 0}, "nominal_atomic_percent": {"In": 20.91, "O": 60.55, "Sn": 10.65, "Zn": 7.89}, "method": "One cell of this glass, which learned potentials quenched from the melt and DFT then relaxed. One cell's values scatter about the glass's. Springs kept the hot anions from pairing. So fast a quench leaves more disorder than a real glass has, and the composition may really crystallise or unmix. VASP then calculated the cells in r²SCAN+rVV10 at one k-point, without spin. A cell counts as relaxed if no force is over 0.15 eV/Å. A learned potential proposes how the ions follow a strain or a field, and directions in which it slides are pinned. That can leave one cell's modulus a fifth too high. The moduli are Voigt's averages, an upper bound. Neighbours are counted within 1.32 times the cation's usual distance to its three nearest anions, and their means are over the cations. The mean bond length averages each kind of bond's median. The formation energy is from the elements' crystals and molecules, whose runs had their own cutoff and k-meshes, with no correction. The electrons' responses are plain r²SCAN's. ε∞ is from our DFT code, by perturbation theory on a 3×3×3 mesh, with the cells as VASP had relaxed them. The ions' part of κ is VASP's, with Born charges from a finite field at one k-point. The spectrum is VASP's, of independent electrons on a 3×3×3 mesh, with the empty bands raised by HSE06's shift. Tauc's line is fitted where α is 30,000 to 200,000 per cm, and no gap is given where it ends well below the cells' lowest transitions. The index is at 633 nm, from our DFT code's ε∞, with that spectrum's dispersion.", "check_against_measurements": {"summary": "Against measurements on dense films and bulk glasses of oxides and oxynitrides, this method's mean error, and its root-mean-square error in a change, were: density 1% low and 5% (45 cases); Young's modulus 18% low and 21% (29 cases); index 1% high and 3% (34 cases); dielectric constant κ 3% low and 37% (76 cases); Tauc gap 13% low and 23% (31 cases, and 1 with no value). Over amorphous materials of all sorts, they were 1% high and 2% for 50 bond lengths, and 1% high and 13% for 53 coordination numbers. No formation energy or thermal conductivity was compared. Those cases had ε∞ from VASP's finite field at one k-point, so the index and κ with our DFT code's ε∞ haven't been compared with measurements.", "properties": {"density": {"bar": "met", "least_change_taken_as_resolved": "12%"}, "Young's modulus": {"bar": "missed, with an error in a change of 21% (23% among films), against a bar of 11% and 64% for predicting no change", "least_change_taken_as_resolved": "26%"}, "refractive index": {"bar": "missed, with an error in a change of 4.1% among films, against a bar of 3.5% and 19% for predicting no change", "least_change_taken_as_resolved": "7%"}, "dielectric constant κ": {"bar": "missed, with an error in a change of 37% (45% among films), against a bar of 15% and 90% for predicting no change", "least_change_taken_as_resolved": "57%"}, "mean bond length": {"bar": "missed, with an error in a change of 2.7% among films, against a bar of 2% and 22% for predicting no change", "least_change_taken_as_resolved": "4%"}, "mean coordination number": {"bar": "missed, with an error in a change of 13% (15% among films), against a bar of 10% and 69% for predicting no change", "least_change_taken_as_resolved": "17%"}}}, "atoms_in_the_cell": {"In": 20, "O": 58, "Sn": 10, "Zn": 8}, "density_g_per_cm3": 6.476, "youngs_modulus_gpa": 80.86, "mean_coordination": 5.263, "mean_bond_length_angstrom": 2.095, "formation_energy_ev_per_atom": -1.704, "static_dielectric_constant": 16.214, "refractive_index": 2.187, "bulk_modulus_gpa": 84.61, "shear_modulus_gpa": 30.155, "electronic_dielectric_constant": 4.436, "hse06_gap_between_levels_at_gamma_ev": 2.119, "failures": [], "structure_from_the_learned_potential": {"cubic_cell_side_angstrom": 10.832, "positions_angstrom": {"In": [[2.965, 8.6, 9.681], [8.815, 0.916, 8.662], [0.336, 10.124, 10.418], [4.332, 2.586, 6.683], [6.908, 7.821, 3.978], [1.671, 5.124, 5.827], [5.977, 2.256, 3.548], [2.132, 2.459, 4.23], [9.667, 7.578, 2.612], [4.385, 5.639, 4.129], [6.175, 10.667, 6.821], [1.81, 5.45, 1.734], [8.538, 5.714, 10.635], [0.201, 7.588, 7.311], [9.053, 9.979, 5.171], [8.109, 9.499, 0.582], [4.353, 3.574, 0.861], [4.808, 10.137, 4.267], [4.781, 7.578, 6.734], [7.236, 4.728, 5.783]], "O": [[6.492, 8.694, 7.499], [2.987, 10.435, 8.718], [5.592, 4.14, 7.097], [2.317, 9.776, 0.783], [10.16, 2.44, 1.681], [4.477, 4.912, 10.011], [10.561, 5.781, 2.074], [2.027, 6.483, 10.639], [5.333, 1.226, 5.182], [6.999, 8.341, 10.06], [0.925, 8.517, 9.253], [4.36, 9.582, 6.221], [8.268, 6.263, 3.711], [6.869, 9.713, 4.886], [6.252, 3.033, 10.68], [4.038, 2.268, 2.646], [4.705, 10.292, 2.163], [0.592, 3.274, 5.74], [1.146, 4.053, 3.265], [3.935, 1.546, 0.056], [6.69, 6.18, 0.935], [4.921, 7.696, 3.346], [7.992, 8.874, 2.547], [8.377, 3.564, 7.011], [2.752, 3.145, 8.327], [7.369, 0.531, 10.501], [0.984, 1.286, 10.141], [1.385, 9.037, 6.356], [2.641, 1.369, 6.076], [6.092, 4.284, 3.918], [10.475, 1.49, 7.519], [2.06, 3.796, 0.184], [5.36, 1.293, 8.086], [2.014, 7.314, 2.711], [6.06, 6.48, 5.489], [4.347, 8.031, 0.333], [3.347, 3.968, 5.179], [9.927, 0.906, 4.535], [3.86, 5.142, 2.148], [9.117, 2.493, 9.985], [8.13, 0.631, 6.701], [2.812, 9.557, 3.749], [8.789, 3.539, 4.378], [9.485, 7.597, 0.482], [9.912, 10.5, 1.142], [9.222, 8.553, 6.644], [0.387, 6.645, 5.331], [1.576, 1.108, 2.748], [7.038, 5.788, 9.108], [10.462, 4.847, 10.279], [10.585, 8.983, 3.859], [7.362, 1.389, 2.415], [9.241, 9.817, 9.311], [9.564, 6.842, 8.678], [3.146, 6.808, 5.424], [8.335, 4.174, 1.494], [1.531, 5.765, 7.832], [4.188, 7.168, 8.667]], "Sn": [[8.195, 8.264, 8.39], [3.544, 8.478, 2.086], [9.523, 2.36, 5.916], [1.542, 8.175, 4.561], [9.952, 4.1, 2.908], [2.585, 5.019, 9.328], [3.141, 0.631, 1.666], [5.619, 6.796, 10.201], [7.956, 2.251, 0.778], [0.144, 2.989, 10.727]], "Zn": [[7.049, 5.255, 2.519], [2.643, 10.373, 6.825], [2.787, 1.378, 9.326], [10.515, 0.561, 2.702], [5.633, 1.137, 9.96], [6.183, 4.039, 8.899], [0.146, 6.907, 10.227], [1.32, 2.268, 7.285]]}}, "structure_relaxed_by_dft": {"cubic_cell_side_angstrom": 10.816, "positions_angstrom": {"In": [[2.952, 8.575, 9.67], [8.781, 0.906, 8.652], [0.318, 10.1, 10.407], [4.317, 2.589, 6.677], [6.91, 7.799, 3.987], [1.642, 5.118, 5.782], [5.975, 2.25, 3.549], [2.128, 2.445, 4.227], [9.669, 7.566, 2.603], [4.375, 5.624, 4.125], [6.153, 10.652, 6.802], [1.804, 5.436, 1.735], [8.536, 5.697, 10.627], [0.188, 7.577, 7.293], [9.041, 9.971, 5.161], [8.083, 9.478, 0.587], [4.352, 3.566, 0.86], [4.805, 10.122, 4.242], [4.755, 7.566, 6.72], [7.241, 4.727, 5.779]], "O": [[6.466, 8.68, 7.489], [3.033, 10.404, 8.706], [5.61, 4.116, 7.073], [2.294, 9.75, 0.782], [10.164, 2.451, 1.692], [4.484, 4.897, 9.991], [10.536, 5.766, 2.047], [2.038, 6.489, 10.625], [5.306, 1.224, 5.178], [6.973, 8.329, 10.047], [0.919, 8.515, 9.216], [4.348, 9.561, 6.194], [8.279, 6.232, 3.705], [6.866, 9.709, 4.872], [6.258, 3.027, 10.68], [4.028, 2.261, 2.648], [4.693, 10.279, 2.136], [0.575, 3.27, 5.747], [1.139, 4.074, 3.306], [3.931, 1.55, 0.053], [6.688, 6.172, 0.937], [4.919, 7.69, 3.344], [7.979, 8.846, 2.548], [8.417, 3.62, 7.031], [2.752, 3.149, 8.316], [7.35, 0.52, 10.495], [1.016, 1.271, 10.16], [1.358, 9.039, 6.34], [2.626, 1.367, 6.078], [6.078, 4.277, 3.923], [10.458, 1.468, 7.527], [2.073, 3.801, 0.193], [5.36, 1.3, 8.073], [1.999, 7.307, 2.698], [6.057, 6.471, 5.488], [4.347, 8.01, 0.33], [3.341, 3.96, 5.175], [9.932, 0.91, 4.545], [3.861, 5.141, 2.141], [9.126, 2.465, 9.982], [8.103, 0.668, 6.68], [2.808, 9.553, 3.735], [8.753, 3.515, 4.384], [9.476, 7.601, 0.473], [9.864, 10.52, 1.126], [9.188, 8.534, 6.621], [0.362, 6.652, 5.301], [1.562, 1.11, 2.739], [7.039, 5.78, 9.085], [10.456, 4.834, 10.251], [10.572, 9.003, 3.827], [7.373, 1.374, 2.434], [9.217, 9.794, 9.283], [9.544, 6.818, 8.658], [3.126, 6.805, 5.399], [8.317, 4.157, 1.497], [1.541, 5.771, 7.794], [4.162, 7.129, 8.647]], "Sn": [[8.171, 8.237, 8.379], [3.539, 8.462, 2.076], [9.504, 2.359, 5.932], [1.534, 8.181, 4.544], [9.922, 4.102, 2.919], [2.594, 5.036, 9.301], [3.124, 0.633, 1.651], [5.612, 6.773, 10.184], [7.958, 2.231, 0.786], [0.161, 2.978, 10.713]], "Zn": [[7.025, 5.232, 2.513], [2.635, 10.355, 6.816], [2.796, 1.37, 9.294], [10.495, 0.536, 2.713], [5.621, 1.13, 9.949], [6.2, 4.015, 8.88], [0.156, 6.898, 10.201], [1.308, 2.276, 7.294]]}}, "run_times": ["r²SCAN response to a field in our DFT code, 4 runs (96 to 104 atoms): 29 to 34 s each on one H100."]}